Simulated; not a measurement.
{"formula": "EuHf(PO4)2", "space_group": "C2/m", "property": "magnetic ground state among collinear orders", "method": {"name": "r²SCAN", "program": "dft", "known_error": "On compounds whose moments are Eu's in our tests, it told rightly whether a magnet has a net moment or is an antiferromagnet in 40 of 65, gave a net moment to 25 of the 51 antiferromagnets, and gave moments to all 6 that have no magnetic order. Its competing phases and elements may have used any of our builds. Put on one zero, their energies agreed within 0.13 meV per atom in nine of ten, but about one magnetic run in fifty ended in another state."}, "notes": ["The moments are spins alone, and a site's is that within a sphere whose radius is about 0.4 of its atom's shortest bond.", "The values with spin–orbit coupling rest on a further run, with no atom moved and the spins started along c. All the others leave it out.", "r²SCAN can make the volume of a compound of divalent Eu 5% too small.", "r²SCAN puts europium's filled 4f states too high, so the real gap may be much wider than r²SCAN's.", "With spin–orbit coupling a gap in r²SCAN is usually too narrow, so it needn't be nearer the real one than the gap without."], "caution": "Some of these results are doubtful; see the notes after them.", "structure": {"cell": {"a": 8.321, "b": 5.324, "c": 7.497, "beta": 92.39}, "sites": [["Eu", "2a", 0, 0, 0], ["Hf", "2c", 0, 0, 0.5], ["P", "4i", 0.3635, 0, 0.7287], ["O", "4i", 0.2357, 0, 0.5755], ["O", "4i", 0.2987, 0, 0.913], ["O", "8j", 0.0306, 0.2627, 0.2971]], "relaxed_in": "r²SCAN", "starting_structure": "a calculated one, made by putting other elements into a structure from the Materials Project or the Crystallography Open Database and relaxing it with the learned potential PET-OMat"}, "values": {"magnetic_order": "ferromagnetic", "kind_of_order_is_decided_in_this_method": false, "net_moment_μB_per_formula_unit": 7.0, "magnetisation_T": 0.49, "site_moments_μB": {"Eu": 6.82}, "with_spin_orbit": {"sizes_of_spin_moments_μB": {"Eu": 6.79}, "net_spin_moment_μB_per_formula_unit": 6.98}, "without_it_on_the_same_k_points": {"sizes_of_spin_moments_μB": {"Eu": 6.82}, "net_spin_moment_μB_per_formula_unit": 7.0}, "list_of_orders": [{"order": "parallel spins", "energy_meV_per_magnetic_atom": 0}, {"order": "spins opposed in none of the Eu–Eu pairs at 4.94 Å and all at 7.50 Å", "energy_meV_per_magnetic_atom": 0.1}, {"order": "spins opposed in half of the Eu–Eu pairs at 4.94 Å and none at 7.50 Å", "energy_meV_per_magnetic_atom": 0.2}, {"order": "spins opposed in half of the Eu–Eu pairs at 4.94 Å and all at 7.50 Å", "energy_meV_per_magnetic_atom": 0.3}, {"order": "spins opposed in all of the Eu–Eu pairs at 4.94 Å and none at 7.50 Å", "energy_meV_per_magnetic_atom": 0.4}]}, "ground_state": {"method": "r²SCAN", "program": "dft", "energy_above_hull_meV_per_atom": 11}, "notes_on_the_results": {"notes": ["By their coarse meshes of k-points, the list's energies can be several meV off.", "The lowest orders that were compared lie within 1 meV per magnetic atom of each other, so in this method the crystal would order only below about 10 K, if at all, unless other pairs of spins couple more strongly.", "Another structure of this formula, one built by analogy with a form of SrTiP₂O₈, in space group C2/c, lies 7 meV per atom below the crystal.", "Going by its formulas, the lowest mixture of competing phases holds more trivalent Eu than the crystal does. r²SCAN binds that ion too weakly, and so puts the crystal too low against that mixture.", "The magnetic order is undecided, since the lowest states are too close to rank with confidence. One of them has opposed spins and no net moment, and the values are for another.", "This is the lowest state found from six collinear starts. The list's distances and energies, per Eu, are from rougher runs with fewer k-points, on the structure relaxed from parallel spins. With the full k-points, and relaxed only where that promised a gain, the best other state lies 0.1 meV per Eu higher. In the rougher runs, an opposed order at +0.3 meV per Eu has a gap in r²SCAN that is 0.05 eV wider than parallel spins'. The list leaves out further states, from +0.5 up."]}}